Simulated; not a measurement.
{"formula": "TlAuS2", "space_group": "P4/mbm", "property": "Mössbauer parameters", "of": {"nucleus": "197Au"}, "method": {"name": "r²SCAN+rVV10", "program": "dft", "known_error": "Those of linear gold(I) were 11 to 38% too small, and those of square-planar gold(III) up to 1.9 mm/s off, most of all where the measured one is near zero."}, "notes": ["Spin–orbit coupling is left out, which can move the gradients at and beside Tl and Au. In our tests it moved some heavy elements' by next to nothing, and Bi's in Bi₂Se₃ by over half.", "The line was fitted to shifts from −1.47 to +2.45 mm/s, so one outside that range may be further off."], "caution": "The crystal's structure or ground state is in some doubt; see the notes after the results.", "structure": {"cell": {"a": 7.451, "c": 3.491}, "sites": [["Tl", "2a", 0, 0, 0], ["Au", "2d", 0, 0.5, 0], ["S", "4h", 0.1512, 0.6512, 0.5]], "relaxed_in": "r²SCAN+rVV10", "starting_structure": "a calculated one, made by putting other elements into a structure from the Materials Project or the Crystallography Open Database and relaxing it with the learned potential PET-OMat"}, "values": {"sites": {"Au": {"isomer_shift_mm_per_s": null, "quadrupole_splitting_mm_per_s": 2.56, "Vzz_1e21_V_per_m2": 23.6, "asymmetry": 0.39, "Vzz_axis": "at right angles to c"}}}, "ground_state": {"method": "r²SCAN+rVV10", "program": "dft", "energy_above_hull_meV_per_atom": 10, "magnetic_order": "none"}, "notes_on_the_results": {"notes": ["The parameters are for atoms at rest. Velocities are for the γ ray of 77.3 keV. The splitting has the sign of eQVzz, for the ground level's tabulated quadrupole moment Q of +547 mb (Stone, IAEA, INDC(NDS)-0833, 2021).", "At Au the isomer shift comes out as +2.48 mm/s.", "By Löwdin's projections in the DFT code, Au's d orbitals hold 9.36 electrons, and dxy + dx²−y² − (dxz + dyz)/2 − dz² is −0.44, with z along the axis of Vzz. These counts move charge from anions to cations, so they compare only between sites with like neighbours, and to about 0.03 electron. A positive imbalance makes Vzz more positive, but uneven p orbitals, which aren't counted, often outweigh it.", "The isomer shift is against a source in Pt, from the density at the nucleus by a straight line that is fitted to the measured shifts of 12 sites. It misses those by nearly a fifth of their range, so the shift isn't given as a value.", "The remaining notes are on the crystal's structure and ground state.", "The ground state's bands, in r²SCAN+rVV10, touch or overlap only slightly, and that functional can close a real gap."]}, "run_times": {"this_property": ["r²SCAN+rVV10 single point with electric field gradients (8 atoms, 2,106 k-points): 77 s on 4 vCPUs (Intel Xeon).", "r²SCAN+rVV10 single point with electric field gradients on a coarser k-mesh as a check (8 atoms, 980 k-points): 17 s on 4 vCPUs (Intel Xeon).", "r²SCAN+rVV10 single point (8 atoms, 448 k-points): 25 s on 4 vCPUs (AMD EPYC).", "Together these used 7.9 vCPU-minutes."]}}